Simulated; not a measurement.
{"formula": "GaTi5S8", "space_group": "C2/m", "property": "relaxed structure and formation energy", "method": {"name": "r²SCAN", "program": "dft", "known_error": "On compounds other than oxides and halides in our tests, it missed measured formation enthalpies by 0.06 eV per atom and volumes by 1.6% on average. Its competing phases and elements may have used any of our builds. Put on one zero, their energies agreed within 0.13 meV per atom in nine of ten, but about one magnetic run in fifty ended in another state."}, "notes": ["A learned potential took the relaxation's first steps, and DFT finished it. No distortion of lower symmetry was looked for, except any that an order of spins or orbitals brings, so the crystal may be unstable against one.", "The hull is built from a list of measured and predicted phases of these elements, in the same method. Most of those were relaxed by a learned potential and then loosely by DFT, which in a few left the potential's cell as it was.", "In our tests the cohesive energies of 22 transition metals missed by 0.4 eV per atom on average, and a compound carries its elements' errors in proportion.", "The states at the Fermi level are averaged over about 0.1 eV.", "A label such as Ti1 counts that element's sites, in the structure's order.", "Without a U, r²SCAN can turn an insulating sulfide or selenide with moments into a metal, as r²SCAN did GaV₄S₈ in our tests, though most such metals had no gap in HSE06 either.", "r²SCAN can give a metal moments that are too large, or that the real one lacks, and can choose the wrong order."], "structure": {"cell": {"a": 17.687, "b": 3.427, "c": 8.873, "beta": 104.71}, "sites": [["Ga", "2a", 0, 0, 0], ["Ti", "2d", 0, 0.5, 0.5], ["Ti", "4i", 0.1617, 0, 0.4888], ["Ti", "4i", 0.2071, 0, 0.8513], ["S", "4i", 0.0761, 0, 0.6636], ["S", "4i", 0.2588, 0, 0.3326], ["S", "4i", 0.3394, 0, 0.0037], ["S", "4i", 0.4138, 0, 0.6767]], "relaxed_in": "r²SCAN", "before_relaxation": {"source": "a guess, made by putting other elements into another crystal's structure, and relaxing or resizing it with learned potentials", "space_group": "C2/m", "cell": {"a": 17.72, "b": 3.41, "c": 8.833, "beta": 104.44}, "sites": [["Ga", "2a", 0, 0, 0], ["Ti", "2d", 0, 0.5, 0.5], ["Ti", "4i", 0.1603, 0, 0.4911], ["Ti", "4i", 0.2077, 0, 0.8483], ["S", "4i", 0.0754, 0, 0.6671], ["S", "4i", 0.2587, 0, 0.3327], ["S", "4i", 0.3388, 0, 0.0043], ["S", "4i", 0.4133, 0, 0.6763]]}}, "values": {"formation_energy_eV_per_atom": -1.45, "energy_above_hull_meV_per_atom": 78, "cohesive_energy_eV_per_atom": 5.01, "band_gap_eV": 0.0, "states_at_fermi_level_per_eV_per_atom": 0.42, "unenhanced_sommerfeld_coefficient_mJ_per_K2_per_mol_of_atoms": 1.0, "density_g_per_cm3": 3.61, "volume_Å3_per_atom": 18.58, "magnetic_order": "antiferromagnetic", "kind_of_order_is_decided_in_this_method": true, "net_moment_μB_per_formula_unit": 0.0, "dimensions_of_bonding": 3, "is_polar": false, "nearest_neighbours_Å": {"Ti–S": 2.39, "Ga–S": 3.32}, "neighbours": {"Ga": "10 S (4 at 3.32, 4 at 3.36 and 2 at 3.57 Å) and 2 Ga at 3.43 Å", "Ti1": "6 S (4 at 2.42 and 2 at 2.45 Å) [TiS₆ octahedron]", "Ti2": "6 S at 2.42 to 2.51 Å and 1 Ti at 3.11 Å [TiS₆ octahedron, angles 86 to 93°]", "Ti3": "6 S at 2.39 to 2.54 Å and 3 Ti (1 at 3.11 and 2 at 3.19 Å) [TiS₆ octahedron, angles 84 to 97°]", "S1": "4 Ti (2 at 2.42, 1 at 2.43 and 1 at 2.49 Å) and 1 Ga at 3.57 Å", "S2": "5 Ti (1 at 2.46, 2 at 2.51 and 2 at 2.54 Å)", "S3": "3 Ti (1 at 2.39 and 2 at 2.41 Å) and 2 Ga at 3.32 Å", "S4": "3 Ti (2 at 2.42 and 1 at 2.45 Å) and 2 Ga at 3.36 Å"}, "lowest_mixture_of_other_formulas": [{"formula": "Ti3S4", "space_group": "P6_3/m", "share_of_atoms": 0.5, "formation_energy_eV_per_atom": -1.663, "structure_is_by_analogy": true}, {"formula": "Ti2S3", "space_group": "Cc", "share_of_atoms": 0.357, "formation_energy_eV_per_atom": -1.641, "structure_is_by_analogy": true}, {"formula": "GaS", "space_group": "P6_3/mmc", "share_of_atoms": 0.143, "formation_energy_eV_per_atom": -0.777, "structure_is_from": "the Materials Project"}], "energy_above_that_mixture_meV_per_atom": 78}, "notes_on_the_results": {"notes": ["Through its 10 S, Ga shares faces with 2 Ga and 2 Ti, edges with 6 Ti, and corners with 14 Ti. Through its 6 S, Ti1 shares edges with 4 Ga and 6 Ti, and corners with 4 Ti (Ti–S–Ti 133°). Through its 6 S, Ti2 shares a face with 1 Ti, edges with 1 Ga and 6 Ti, and corners with 3 Ga and 4 Ti (Ti–S–Ti 132 to 133°). Through its 6 S, Ti3 shares faces with 1 Ga and 1 Ti, edges with 4 Ti, and corners with 4 Ga and 6 Ti (Ti–S–Ti 132 to 133°).", "The formation energy is relative to α-Ga, ω-Ti (lower in r²SCAN than its usual form) and orthorhombic S₈.", "Another structure of this formula, one built by analogy with a form of InTi₅S₈, in space group Cm, lies 7 meV per atom below the crystal. That structure has a formation energy of −1.457 eV per atom and 18.9 Å³ per atom, and is listed with 14 atoms in its primitive cell. On its own mesh of k-points, that structure's gap is zero in r²SCAN (a full calculation may find another magnetic order, and a gap that differs by about 1 eV).", "The relaxed crystal is itself among the listed phases, one built by analogy with a form of InTi₅S₈."]}, "run_times": {"relaxation_and_ground_state": ["The learned potential PET-MAD, first guess at the structure, which DFT may not use (14 atoms): 11 s on 4 vCPUs (AMD EPYC).", "r²SCAN single point, 2 runs (14 atoms): 21 s (144 k-points, light settings) and 28 s (60 k-points, spin-polarised) on 4 vCPUs (Intel Xeon).", "r²SCAN single point, 13 runs (spin-polarised, light settings): from 7 s (14 atoms, 160 k-points) to 2.9 min (56 atoms, 48 k-points) on 16 vCPUs, summing to 8.9 min.", "r²SCAN relaxation, 4 runs (spin-polarised): from 34 s (14 atoms, 192 k-points, 7 steps) to 97 s (28 atoms, 225 k-points, 4 steps) on 16 vCPUs (Intel Xeon), summing to 4.0 min.", "r²SCAN single point, 2 runs (spin-polarised, light settings): 2.2 min (14 atoms, 144 k-points) and 3.7 min (28 atoms, 75 k-points) on 16 vCPUs (Intel Xeon).", "r²SCAN single point with band energies (28 atoms, 225 k-points, bands at 131 k-points, spin-polarised): 2.1 min on 16 vCPUs (Intel Xeon).", "Together these used 5.6 vCPU-hours."]}}